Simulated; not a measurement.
{"formula": "BiScUO6", "space_group": "P-31c", "property": "core-level binding energy in X-ray photoemission", "of": {"line": "Bi 4f7/2"}, "method": {"name": "HSE06 without the valence electrons' spin–orbit coupling, with a core electron taken out of one atom in a supercell of 54 atoms, and the valence electrons relaxed (ΔSCF)", "program": "dft", "known_error": "In our tests without moments, this calculation in HSE06 put 15 measured lines of elements past Ti too low by 0.4 to 2.8 eV, so only differences between one element's crystals should be set against measurements."}, "notes": ["The hole leaves the supercell charged. The DFT code adds 0.40 eV for its periodic images, with the electrons' permittivity of 5.1 to 5.7 that it gives in r²SCAN.", "Counted from the valence band's top, an energy tells as much of that top as of the atom's charge, and a spectrum that is counted from the Fermi level would lie higher.", "The energies are the calculation's own, with no measured line to set their scale. In the supercell, the DFT code's search for a lower state of the electrons was off. Satellites, vibrations and surfaces are left out.", "The remaining notes are on the crystal's structure and ground state.", "Where empty 5f levels set the gap, that in r²SCAN can be far narrower than a hybrid functional's, and we haven't tested it against measurement.", "With spin–orbit coupling a gap in r²SCAN is usually too narrow, so it needn't be nearer the real one than the gap without."], "values": {"binding_energy_from_the_valence_band_top_eV": 155.81, "counted_from": "the valence band's top"}, "structure": {"cell": {"a": 5.587, "c": 9.634}, "sites": [["Bi", "2b", 0, 0, 0], ["Sc", "2c", "1/3", "2/3", 0.25], ["U", "2d", "2/3", "1/3", 0.25], ["O", "12i", 0.0039, 0.3583, 0.6384]], "relaxed_in": "r²SCAN", "starting_structure": "a calculated one from the Alexandria database"}, "ground_state": {"method": "r²SCAN", "program": "dft", "energy_above_hull_meV_per_atom": 57, "magnetic_order": "none"}, "notes_on_the_results": {"notes": ["The same calculation in plain r²SCAN gives 157.42 eV. Part of that difference is the core's own, and alike in all of the element's crystals."]}, "run_times": {"this_property": ["HSE06 single point (18 atoms, 48 k-points): 65 s on 16 vCPUs (Intel Xeon).", "r²SCAN DFPT permittivity and Born charges with their ground state (18 atoms, 75 k-points, 144-point k-mesh for the field's response in a reduced basis): 3.8 min on 16 vCPUs (Intel Xeon).", "pydefect, image-charge correction: 1 s on 4 vCPUs (AMD EPYC).", "HSE06 ΔSCF core-level binding energy from a ground state and a spin-polarised core-hole run (54 atoms, 16 k-points): 20 min on 16 vCPUs (Intel Xeon).", "r²SCAN single point (18 atoms, 48 k-points): 12 s on 4 vCPUs (Intel Xeon).", "r²SCAN ΔSCF core-level binding energy from a ground state and a spin-polarised core-hole run (54 atoms, 16 k-points): 40 s on 16 vCPUs (Intel Xeon).", "Together these used 6.9 vCPU-hours."]}}